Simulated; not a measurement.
{"formula": "Na3AlF6", "space_group": "P2_1/c", "property": "relaxed structure and ground state", "method": {"name": "rev-vdW-DF2", "program": "VASP 6.6.1", "in_general": "The crystal is relaxed with density functional theory in VASP, a plane-wave PAW code, using rev-vdW-DF2, a nonlocal van der Waals functional, with spin. DFT starts from a learned potential's guess (PET-MAD or PET-OMat) where that lies near the starting structure, and from the starting structure too where the guess goes far. A few collinear magnetic orders are tried wherever a moment survives, and the relaxation keeps the starting symmetry unless such an order lowers it. All this is at 0 K, for perfectly ordered crystals, without zero-point energy, spin–orbit coupling or a Hubbard U. VASP gives the energies, forces and stresses, and our own optimiser moves the atoms and the cell, with the stress corrected for the finite cutoff."}, "values": {"volume_Å3_per_atom": 11.89, "density_g_per_cm3": 2.93, "formation_energy_eV_per_atom": -3.253, "band_gap_eV": 6.85, "least_direct_gap_eV": 6.91, "magnetic_order": "none"}, "structure": {"cell": {"a": 5.415, "b": 5.635, "c": 9.469, "beta": 124.6}, "sites": [["Na", "2a", 0, 0, 0], ["Na", "4e", 0.2297, 0.0566, 0.7466], ["Al", "2d", 0.5, 0, 0.5], ["F", "4e", 0.1769, 0.175, 0.451], ["F", "4e", 0.2685, 0.7307, 0.4328], ["F", "4e", 0.3907, 0.0487, 0.2803]], "relaxed_in": "rev-vdW-DF2", "starting_structure": "a measured one from the Crystallography Open Database", "before_relaxation": {"space_group": "P2_1/c", "cell": {"a": 5.405, "b": 5.593, "c": 9.448, "beta": 124.71}, "sites": [["Na", "2a", 0, 0, 0], ["Na", "4e", 0.2344, 0.052, 0.7482], ["Al", "2d", 0.5, 0, 0.5], ["F", "4e", 0.1785, 0.1765, 0.453], ["F", "4e", 0.2715, 0.7285, 0.4362], ["F", "4e", 0.3848, 0.0436, 0.2818]]}}, "measured": ["Measured at an unlisted temperature: a = 5.405 Å, b = 5.593 Å, c = 9.448 Å and β = 124.71° (Ross et al., Journal of Solid State Chemistry, 2003; COD 9012281). The relaxed volume is 1.3% larger. In the measured cell, the relaxed fractional coordinates put every atom within 0.05 Å of its measured place."], "notes_on_the_results": {"notes": ["Relaxed Na₃AlF₆: space group P2_1/c, 20 atoms in the primitive cell, 11.89 Å³ per atom, 2.93 g/cm³", "Neighbours: Na1 has 6 F (2 at 2.23, 2 at 2.28 and 2 at 2.29 Å) [NaF₆ octahedron, angles 85 to 95°]. Na2 has 8 F at 2.29 to 2.86 Å [1 more F at 3.28 Å]. Al has 6 F (2 at 1.82, 2 at 1.83 and 2 at 1.84 Å) [AlF₆ octahedron]. F1 has 1 Al at 1.82 Å and 4 Na (2 at 2.23 to 2.32 and 2 at 2.60 to 2.73 Å). F2 has 1 Al at 1.84 Å and 4 Na (3 at 2.29 to 2.53 and 1 at 2.86 Å). F3 has 1 Al at 1.83 Å and 3 Na (1 at 2.28, 1 at 2.29 and 1 at 2.34 Å). The shortest Na–Na distance is 3.15 Å and Na–Al 3.19 Å.", "Formation energy: −3.253 eV per atom, from bcc Na (space group Im-3m), fcc Al (space group Fm-3m) and F₂ molecules.", "Magnetism: no moments survive from a start with parallel spins.", "Band gap (rev-vdW-DF2): 6.85 eV, indirect, from the zone-boundary point k = (0.5, 0, 0) to Γ. The least direct gap is 6.91 eV, at Γ. Here k is in the reciprocal axes of the conventional cell."]}, "run_times": {"this_calculation": ["VASP, rev-vdW-DF2 single point, 2 runs (20 atoms): 38 s (24 k-points, spin-polarised, light settings) and 75 s (90 k-points) on 32 vCPUs.", "The learned potential PET-OMat, finite-difference Hessian to precondition DFT's relaxation (20 atoms): 10 s on 4 vCPUs (AMD EPYC).", "VASP, rev-vdW-DF2 relaxation (20 atoms, 24 k-points, 3 steps): 98 s on 32 vCPUs (AMD EPYC).", "VASP, rev-vdW-DF2 single point with band energies (20 atoms, 36 k-points, bands at 126 k-points): 1.8 min on 32 vCPUs (Intel Xeon).", "Together these used 2.9 vCPU-hours."]}}